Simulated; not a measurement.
{"formula": "Mg2ZrIr", "space_group": "F-43m", "property": "magnetic ground state among collinear orders", "method": {"name": "r²SCAN", "program": "dft", "known_error": "On metals with no moment on V to Ni or in an f shell in our tests, it told rightly whether a magnet has a net moment or is an antiferromagnet in 4 of 7, gave moments to 7 of 18 that have no magnetic order, and made weak magnets' moments several times too large. Its competing phases and elements may have used any of our builds. Put on one zero, their energies agreed within 0.13 meV per atom in nine of ten, but about one magnetic run in fifty ended in another state."}, "notes": ["The moments are spins alone, and a site's is that within a sphere whose radius is about 0.4 of its atom's shortest bond.", "The values with spin–orbit coupling rest on a further run, with no atom moved and the spins started along c. All the others leave it out.", "The polarisation is averaged over about 0.1 eV."], "caution": "Some of these results are doubtful; see the notes after them.", "structure": {"cell": {"a": 6.577}, "sites": [["Mg", "4a", 0, 0, 0], ["Mg", "4c", 0.25, 0.25, 0.25], ["Zr", "4b", 0.5, 0.5, 0.5], ["Ir", "4d", 0.75, 0.75, 0.75]], "relaxed_in": "r²SCAN", "starting_structure": "a calculated one from the Open Quantum Materials Database"}, "values": {"magnetic_order": "ferromagnetic", "kind_of_order_is_decided_in_this_method": false, "net_moment_μB_per_formula_unit": 0.31, "magnetisation_T": 0.05, "site_moments_μB": {"Zr": 0.08, "Ir": 0.04}, "spin_polarisation_at_fermi_level_percent": 2, "with_spin_orbit": {"net_spin_moment_μB_per_formula_unit": 0.0}, "without_it_on_the_same_k_points": {"net_spin_moment_μB_per_formula_unit": 0.33}, "list_of_orders": [{"order": "parallel spins", "energy_meV_per_magnetic_atom": -1.6}, {"order": "no moments", "energy_meV_per_magnetic_atom": 0}]}, "ground_state": {"method": "r²SCAN", "program": "dft", "energy_above_hull_meV_per_atom": 87}, "notes_on_the_results": {"notes": ["By their coarse meshes of k-points, the list's energies can be several meV off.", "The magnetic order is undecided, since the lowest states are too close to rank with confidence. One of them has no moments, and the values are for another. DFT often gives a metal weak moments that the real one lacks, so this one's may not be real.", "This is the lowest state found from six collinear starts. The list's distances and energies, per Zr or Ir atom, are from rougher runs with fewer k-points, on the structure relaxed from parallel spins. With the two compared states relaxed and with the full k-points, the best other state lies 0.8 meV per Zr or Ir atom higher.", "Its states at the Fermi level have no value with spin–orbit coupling, since the ground state and the further runs with it and without it don't all have the same net moment, which may or may not be the coupling's doing.", "The moments vanish in a run with spin–orbit coupling, so the magnetic order that is given may exist only without it."]}}